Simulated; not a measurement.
{"formula": "RbBr·H2O", "space_group": "Pmma", "property": "electric field gradients and quadrupole couplings", "method": {"name": "r²SCAN+rVV10", "program": "dft", "known_error": "In our tests on 74 crystals, 83 quadrupole couplings of various elements lay typically 10% from the measured ones, and within 25% four times in five, though small ones can be far off."}, "notes": ["The gradients are for atoms at rest. Vzz is the tensor's principal value of largest size. A coupling is the size of eQVzz/h, for the isotope's tabulated quadrupole moment Q (Stone, IAEA, INDC(NDS)-0833, 2021).", "Our tests had no ²H. Where water or a CH₃, NH₃ or NH₄ group turns, a measured coupling is an average, and can be far smaller.", "The remaining notes are on the crystal's structure and ground state.", "The gap in r²SCAN+rVV10 is typically 20 to 30% too narrow, by our tests."], "caution": "Some of these results are doubtful; see the notes after them.", "values": {"sites": {"Rb": {"Vzz_1e21_V_per_m2": -4.61, "asymmetry": 0.35, "isotope": "87Rb", "quadrupole_coupling_size_MHz": 14.9, "highest_NQR_line_MHz": 7.59}, "O": {"Vzz_1e21_V_per_m2": -14.1, "asymmetry": 0.83, "isotope": "17O", "quadrupole_coupling_size_MHz": 8.75, "highest_NQR_line_MHz": 2.38}, "H": {"Vzz_1e21_V_per_m2": 3.79, "asymmetry": 0.12, "isotope": "2H", "quadrupole_coupling_size_MHz": 0.262, "highest_NQR_line_MHz": 0.204}, "Br": {"Vzz_1e21_V_per_m2": -3.08, "asymmetry": 0.21, "Vzz_axis": "along a", "isotope": "79Br", "quadrupole_coupling_size_MHz": 23.0, "highest_NQR_line_MHz": 11.6}}}, "structure": {"cell": {"a": 8.595, "b": 4.774, "c": 5.466}, "sites": [["Rb", "2a", 0, 0, 0], ["O", "2e", 0.25, 0, 0.354], ["H", "4k", 0.25, 0.1609, 0.464], ["Br", "2f", 0.25, 0.5, 0.7754]], "relaxed_in": "r²SCAN+rVV10", "starting_structure": "a calculated one, made by putting other elements into a structure from the Materials Project or the Crystallography Open Database and relaxing it with the learned potential PET-OMat"}, "ground_state": {"method": "r²SCAN+rVV10", "program": "dft", "energy_above_hull_meV_per_atom": 35, "magnetic_order": "none"}, "notes_on_the_results": {"notes": ["By Löwdin's projections, Br's p orbital along the axis of Vzz holds 1.94 electrons, and the two across it 1.89 each on average. These counts move charge from anions to cations, so they compare only between sites with like neighbours, and to about 0.03 electron. In our tests an imbalance of under 0.2 electron followed the gradient poorly.", "Where the asymmetry is near 1, Vzz's sign and axis say little."]}, "run_times": {"this_property": ["r²SCAN+rVV10 single point with electric field gradients (10 atoms, 180 k-points): 22 s on 4 vCPUs (Intel Xeon).", "r²SCAN+rVV10 single point (10 atoms, 180 k-points): 19 s on 4 vCPUs (Intel Xeon).", "Together these used 2.7 vCPU-minutes."]}}